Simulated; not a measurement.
{"fragment": "CH3CHCH2", "formula": "C3H6", "face": "TiN(100)", "about": "Part of a network of reactions for the thermal atomic layer deposition of TiN on itself. The slab was cut from the crystal at rev-vdW-DF2's lattice (a = 4.230 Å), and is 6.4 Å thick, with its lowest 50% of atoms held and N and Ti outermost. In rev-vdW-DF2 it had the lowest surface energy of 6 endings with the film's own formula, of 6 low-index faces that aren't polar, each in its smallest cell. In rev-vdW-DF2's tests of this slab with Cl, CO and an adatom, a finer k-mesh than the energies' moved an energy of adsorption by up to 0.03 eV (1.4%), a wider cell (where the site was the same) by 0.010 eV (0.5%), and more held layers by 0.12 eV (6.2%), where the percentages are of those energies' mean size. Its low work function can bring the program's warning of density in the vacuum, but 7.5 Å more vacuum moved the energies of NH₃, NH₂ and Br by under 0.001 eV (0.1% of their binding). Vibrations are taken on a rigid slab, so by the reduced mass the stretch of a bond to one of its N, other than H's, can be a quarter or more too low.", "method": "Plane-wave PAW DFT. rev-vdW-DF2 made the structures and vibrations, from starts that learned potentials proposed, and r²SCAN+rVV10, optB88-vdW and RPBE are single points on those structures. optB88-vdW is close kin to rev-vdW-DF2, so their agreement shows little, and RPBE has no dispersion, so it binds large fragments too weakly. A star marks what is adsorbed. Each fragment is alone in its cell on a clean face, where a film that grows is crowded and rough. Energies are electronic, with no zero-point energy unless they say so. The slab is Ti48N48, with its lowest 48 atoms held, in a cell of 1.07 nm² by 25 Å, with a dipole correction. Its k-mesh is 2×2 shifted for structures and 3×3 for energies, which are extrapolated from a Gaussian smearing of 0.2 eV. Each energy had a search for lower electronic states. rev-vdW-DF2's also tested for a magnet, and the other methods have spin only where it found one. Free molecules and solids were relaxed in rev-vdW-DF2 too, in cells and meshes of their own, and each method has one cutoff for them and the slab. Atoms count as bonded within 1.22 times the sum of their covalent radii plus 0.1 Å, and hollows of different stacking aren't told apart. Wavenumbers are with the slab held still, so by the reduced mass the stretch of a bond to one of its atoms is too low, by up to about half where that atom is much the lighter.", "search": "The learned potential PET-MAD relaxed 112 starts, which were made by docking it at random sites. It then tried 64 changes to the lowest. Another learned potential relaxed 144 more starts. DFT relaxed 3 of the proposed structures.", "known_errors": ["Against 9 binding energies of H, O and small molecules on Ru, Rh and Ir, derived from measurements, the mean absolute error was 0.33 eV (29% of the mean size) in rev-vdW-DF2, 0.49 (43%) in r²SCAN+rVV10, 0.33 (29%) in optB88-vdW and 0.29 (25%) in RPBE. In rev-vdW-DF2, all of them were too strong. RPBE's error is mostly that of NH₃ and two alkanes, which it binds too weakly or not at all. In rev-vdW-DF2, 7 differences between them of over 0.2 eV (0.61 on average) were 25% off, and 100% had the right sign. So rev-vdW-DF2 missed our pass mark (0.2 eV and 25%, with differences under 50% off and 85% right in sign). Trends between faces are barely tested. No measured case had a halogen, a precursor or a large ligand, or was on Mo or a compound.", "A random 75 early fragments were searched again, about three times as hard and from another seed. In rev-vdW-DF2 that found a state over 0.1 eV lower (3% of a mean formation energy) in 6 of them, by at most 0.8 eV. The larger ones among them had had about 50 to 65 starts on PET-MAD, where later ones have 112."], "adsorption_energy_eV": {"reaction": "CH3CHCH2(g) → CH3CHCH2*", "rev-vdW-DF2": -0.53, "r²SCAN+rVV10": -0.65, "optB88-vdW": -0.62, "RPBE": 0.24, "range": "0.89 eV, 175% of their mean size (0.12 eV without RPBE)", "signs": "differ, but only by RPBE's"}, "formation_energy_eV": {"reaction": "3 CH4(g) → CH3CHCH2* + 3 H2(g)", "rev-vdW-DF2": 2.3, "r²SCAN+rVV10": 2.52, "optB88-vdW": 2.18, "RPBE": 3.28, "range": "1.10 eV, 43% of their mean size (0.34 eV without RPBE)", "signs": "agree"}, "desorption": {"about": "Whole, by detailed balance with an ideal gas, assuming that every collision sticks with no barrier, on 15 sites a nm². It may react sooner. The adsorbate's atoms vibrate harmonically on a rigid slab, with imaginary modes and those under 50 cm⁻¹ raised to that, which understates the entropy of what is loosely bound.", "°C": [200, 300, 400], "rev-vdW-DF2_zero_point_change_on_adsorbing_eV": 0.03, "free_energy_of_adsorption_at_10_Pa_eV": {"rev-vdW-DF2": [0.68, 0.92, 1.16], "r²SCAN+rVV10": [0.56, 0.8, 1.04], "optB88-vdW": [0.59, 0.83, 1.07]}, "log10_rate_constant_per_s": {"rev-vdW-DF2": [11.4, 12.2, 12.7], "r²SCAN+rVV10": [10.1, 11.1, 11.8], "optB88-vdW": [10.4, 11.4, 12.0], "range": [1.3, 1.1, 0.9]}, "unbound_at_this_structure_or_too_weakly_bound_for_a_rate_in": ["RPBE"]}, "in_rev-vdW-DF2": {"bonded": "no bond to the slab", "bonds_to_the_slab_Å": "none, and the nearest contact is 2.61 Å", "own_bonds_Å": {"C1–H2": 1.09, "C1–H3": 1.09, "C1–C4": 1.35, "C4–H5": 1.1, "C4–C6": 1.5, "C6–H7": 1.1, "C6–H8": 1.1, "C6–H9": 1.11}, "bader_charge_e": -0.06, "bader_charges_e": {"C1": -0.1, "H2": 0.02, "H3": 0.03, "C4": -0.05, "H5": 0.01, "C6": 0.02, "H7": 0.02, "H8": 0.01, "H9": -0.01}, "work_function_eV": {"clean": 3.17, "with_it": 2.9}, "largest_move_of_a_slab_atom_Å": 0.07, "wavenumbers_cm-1": "53 67 79 106 174 211 278 411 605 881 898 909 968 1007 1153 1267 1338 1385 1413 1450 1607 2887 2948 3006 3035 3039 3129", "structure_Å": "C1 0.00 0.00 2.61; H2 0.76 0.78 2.69; H3 -1.04 0.33 2.55; C4 0.32 -1.30 2.71; H5 -0.48 -2.05 2.68; C6 1.70 -1.82 2.96; H7 1.79 -2.18 4.00; H8 2.47 -1.05 2.80; H9 1.93 -2.70 2.33"}, "run_times": ["a search for a fragment's poses with the learned potential PET-MAD (105 atoms): 548 s on 16 vCPUs (Intel Xeon).", "relaxations with a learned potential, and not DFT (105 atoms): 16 s on one shared H100.", "rev-vdW-DF2 relaxation of a slab, 4 runs (96 to 105 atoms): 72 to 260 s each on 16 vCPUs (AMD EPYC, Intel Xeon).", "rev-vdW-DF2 single point on a slab, with a search for lower electronic states, 3 runs (96 to 105 atoms): 53 to 693 s each on 16 vCPUs (AMD EPYC, Intel Xeon).", "r²SCAN+rVV10 single point on a slab, with a search for lower electronic states, 2 runs (96 to 105 atoms): 141 to 153 s each on 16 vCPUs (AMD EPYC).", "optB88-vdW single point on a slab, with a search for lower electronic states, 2 runs (96 to 105 atoms): 53 to 65 s each on 16 vCPUs (AMD EPYC).", "RPBE single point on a slab, with a search for lower electronic states, 2 runs (96 to 105 atoms): 49 to 125 s each on 16 vCPUs (AMD EPYC, Intel Xeon).", "rev-vdW-DF2 force constants of an adsorbate by finite differences in the DFT code, 2 runs (105 atoms): 458 to 595 s each on 16 vCPUs (AMD EPYC, Intel Xeon)."]}